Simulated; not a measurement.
{"formula": "Sc4Mg5Ag2", "space_group": "P2/m", "property": "Bader charges", "method": {"name": "r²SCAN, with Bader's analysis of the density", "program": "our DFT code", "known_error": "In our tests on over 100 crystals, our DFT code's and VASP's mean charges of an element differed by 0.01 e in the median, and by about 0.3 e at most, in perchlorates, where our DFT code's match a calculation with all the electrons."}, "notes": ["Sites are numbered by element in the order of the structure's list, and are given only where an element's atoms differ by 0.05 e or more.", "A Bader charge is not an oxidation state: in a salt it's usually smaller, and in an alloy it also counts how the atoms share the space.", "Our own script averages the atoms' charges, and gives any maximum of the density on a bond between two like atoms of a non-metal or metalloid to those atoms.", "Electrons between the atoms, as in an electride, count as an atom's unless the density has a maximum there."], "caution": "Some of these results are doubtful; see the notes after them.", "structure": {"cell": {"a": 7.665, "b": 3.25, "c": 9.916, "beta": 92.7}, "sites": [["Sc", "2m", 0.2566, 0, 0.5525], ["Sc", "2m", 0.3413, 0, 0.1231], ["Mg", "1b", 0, 0.5, 0], ["Mg", "2n", 0.0588, 0.5, 0.3076], ["Mg", "2n", 0.3066, 0.5, 0.8371], ["Ag", "2n", 0.4365, 0.5, 0.3602]], "relaxed_in": "r²SCAN", "starting_structure": "a calculated one from the Alexandria database"}, "values": {"mean_charges_e": {"Sc": 1.15, "Mg": null, "Ag": -2.3}, "charges_of_unlike_sites_e": {"Sc1": 1.2, "Sc2": 1.1}, "mean_basin_volumes_Å3": {"Sc": 16.3, "Mg": 20.8, "Ag": 34.7}, "electrons_outside_the_atoms_per_formula_unit": null}, "ground_state": {"method": "r²SCAN", "program": "our DFT code", "energy_above_hull_meV_per_atom": 65, "magnetic_order": "none"}, "notes_on_the_results": {"notes": ["The density has maxima away from the nuclei, whose 0.81 electrons per formula unit belong to no atom.", "Some are so faint that a small change of the density could remove them. Mg has +0.16 e with them and about +0.00 without, so its charge is not settled.", "The basins leave out 3% of the cell, where the density is under 0.001 electrons per bohr³ or belongs to no atom."]}, "run_times": {"this_property": ["Our DFT code, r²SCAN single point with Bader charges (11 atoms, 360 k-points): 15 s on 16 vCPUs (AMD EPYC)."]}}